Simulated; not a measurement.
{"formula": "Na2PbTeSe", "space_group": "Cmcm", "property": "refractive index and optical absorption", "method": {"name": "r²SCAN with spin–orbit coupling, by independent particles, with the shift that would give HSE06's gap without the coupling, and without excitons, local fields or phonons", "program": "dft", "known_error": "In our tests it missed 15 measured gaps of compounds of Tl, Pb or Bi by 0.4 eV on average, mostly too low, and eight refractive indices were 4% too high."}, "notes": ["Each transition is smeared by 0.1 eV, which limits how well an onset is placed.", "The remaining notes are on the crystal's structure and ground state.", "Without spin–orbit coupling, the gap in r²SCAN+rVV10 of a compound of Pb, Bi or Po can be far wider than the real one, as it is in PbTe and Bi₂Te₃.", "With spin–orbit coupling a gap in r²SCAN+rVV10 is usually too narrow, so it needn't be nearer the real one than the gap without."], "structure": {"cell": {"a": 4.58, "b": 16.683, "c": 8.4}, "sites": [["Na", "8f", 0, 0.1678, 0.0144], ["Pb", "4c", 0, 0.5174, 0.25], ["Te", "4c", 0, 0.7014, 0.25], ["Se", "4a", 0, 0, 0]], "relaxed_in": "r²SCAN+rVV10", "starting_structure": "a calculated one from the Alexandria database"}, "values": {"refractive_index_at_long_wavelengths": 3.01, "electronic_permittivity": 9.04, "refractive_index_at_589_nm": 3.64, "refractive_index_at_589_nm_by_polarisation": {"along a": 4.15, "along b": 2.88, "along c": 3.87}, "birefringence_at_long_wavelengths": 0.805, "birefringence_at_589_nm": 1.269, "abbe_number": null, "onset_of_direct_absorption_at_1_per_μm_eV": 1.0, "onset_above_band_gap_eV": 0.57, "onset_of_direct_absorption_at_10_per_μm_eV": 1.75, "direct_absorption_at_589_nm_per_μm": 31, "efficiency_of_an_ideal_solar_cell_0.5_μm_thick_by_direct_absorption_percent": 7.6}, "ground_state": {"method": "r²SCAN+rVV10", "program": "dft", "energy_above_hull_meV_per_atom": 78, "magnetic_order": "none"}, "notes_on_the_results": {"notes": ["Every transition is moved up by 0.18 eV, which without the coupling would make the least direct gap 1.42 eV, as in HSE06. The coupling narrows r²SCAN's least direct gap by 0.42 eV, to 0.82 eV, which the shift makes 1.00 eV. It narrows r²SCAN's band gap by 0.49 eV, and the same change turns the 0.92 eV in HSE06 into 0.43 eV.", "Some polarisation reaches 1 per μm at 1.00 eV, and at 1.65 eV all of them do, a spread of 0.65 eV. By axis, it is first reached at 1.00 eV along a, 1.65 eV along b and 1.00 eV along c.", "Up to 8 eV, the mean ε₂, smoothed by 0.1 eV, has peaks of 11 at 2.2 eV and 7.2 at 3.1 eV.", "Light of 589 nm lies above the direct gap, so the index there is the real part of a complex one, which we haven't tested and which can change fast with the wavelength. The mean index doesn't rise from 656 nm to 486, where it is 3.62 and 2.36, so it has no Abbe number.", "Sunlight (AM1.5G) offers 66.8 mA/cm² above the band gap of 0.43 eV, of which a film 500 nm thick on a mirror, with no reflection at its front, absorbs 48.1 by direct transitions. With only the radiative loss of a perfect absorber with that gap, a film's efficiency would be 7.6%. With so indirect a gap a real film also absorbs with a phonon's help, as silicon does, and could be far more efficient.", "Without the coupling, by the same functional and shift, absorption would reach 1 per μm at 1.51 eV, which is 0.59 eV above its band gap of 0.92 eV; the spread between polarisations would be 0.56 eV; at 589 nm the absorption would be 8.6 per μm and the index 3.47; a film's efficiency would be 16.7%."]}, "run_times": {"this_property": ["r²SCAN single point, 2 runs (10 atoms): 10 s (45 k-points) and 24 s (144 k-points) on 4 vCPUs (Intel Xeon).", "r²SCAN single point with band energies (10 atoms, 80 k-points, bands at 96 k-points): 14 s on 16 vCPUs (Intel Xeon).", "r²SCAN single point with band energies (10 atoms, 80 k-points, bands at 17 k-points): 15 s on 4 vCPUs (Intel Xeon).", "HSE06 single point with band energies (10 atoms, 48 k-points, bands at 1 k-point): 19 s on 16 vCPUs (Intel Xeon).", "r²SCAN+SOC single point with band energies (10 atoms, 48 k-points, with a search for the band edges over many further k-points): 12 s on 16 vCPUs (Intel Xeon).", "r²SCAN+SOC ground state and band symmetries (10 atoms, 144 k-points): 1.8 min on 16 vCPUs (Intel Xeon).", "r²SCAN+SOC single point with independent-particle optics (10 atoms, 80 k-points, 2,160-point k-mesh for the optics, 240 bands): 17 min on 16 vCPUs (Intel Xeon).", "r²SCAN single point with independent-particle optics (10 atoms, 80 k-points, 2,160-point k-mesh for the optics, 120 bands): 96 s on 16 vCPUs (Intel Xeon).", "r²SCAN single point with independent-particle optics (10 atoms, 120 k-points, 60-point k-mesh for the optics, 120 bands, k·p interpolation between the k-points): 69 s on 4 vCPUs (Intel Xeon).", "Together these used 5.7 vCPU-hours."]}}